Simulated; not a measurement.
{"formula": "Fe3Ir", "space_group": "Fm-3m", "property": "magnetic ground state among collinear orders", "method": {"name": "r²SCAN", "program": "dft", "known_error": "On metals of V to Ni other than oxides and halides in our tests, it told rightly whether a magnet has a net moment or is an antiferromagnet in 82 of 96, made strong magnets' net moments 14% too large on average, and gave moments to 13 of 22 that have no magnetic order. Its competing phases and elements may have used one too. Put on one zero, their energies agreed within 0.13 meV per atom in nine of ten, but about one magnetic run in fifty ended in another state."}, "notes": ["The moments are spins alone, and a site's is that within a sphere whose radius is about 0.4 of its atom's shortest bond.", "A label such as Fe1 counts that element's sites, in the structure's order.", "The values with spin–orbit coupling rest on a further run, with no atom moved and the spins started along c. All the others leave it out.", "Moments that are too large can reverse the polarisation's sign, as they do in iron.", "r²SCAN puts the magnetic metals Cr, Fe and Co too low in energy beside many of their compounds, so one that has been made can seem unstable, most of all where that element is among its competing phases.", "In our tests r²SCAN made most magnetic metals' net moments too large, a few by over half. A weak moment can be several times too large, and even a large one may not be real.", "The magnetic orders were compared without spin–orbit coupling, which is strong on Ir, and can change which is lowest."], "caution": "Some of these results are doubtful; see the notes after them.", "structure": {"cell": {"a": 5.882}, "sites": [["Fe", "4a", 0, 0, 0], ["Fe", "8c", 0.25, 0.25, 0.25], ["Ir", "4b", 0.5, 0.5, 0.5]], "relaxed_in": "r²SCAN", "starting_structure": "a calculated one from the Alexandria database"}, "values": {"magnetic_order": "ferromagnetic", "kind_of_order_is_decided_in_this_method": true, "net_moment_μB_per_formula_unit": 9.58, "magnetisation_T": 2.19, "site_moments_μB": {"Fe1": 2.89, "Fe2": 3.08, "Ir": 0.9}, "spin_polarisation_at_fermi_level_percent": -19, "with_spin_orbit": {"sizes_of_spin_moments_μB": {"Fe": {"from": 2.88, "to": 3.07}, "Ir": 0.88}, "net_spin_moment_μB_per_formula_unit": 9.53}, "without_it_on_the_same_k_points": {"sizes_of_spin_moments_μB": {"Fe": {"from": 2.89, "to": 3.08}, "Ir": 0.9}, "net_spin_moment_μB_per_formula_unit": 9.58}, "list_of_orders": [{"order": "parallel spins", "energy_meV_per_magnetic_atom": 0}, {"order": "spins opposed in 1/4 of the Fe1–Fe2 pairs at 2.55 Å and half of the Fe2–Fe2 pairs at 2.94 Å", "energy_meV_per_magnetic_atom": 186}, {"order": "spins opposed in 1/4 of the Fe1–Fe2 pairs at 2.55 Å and 1/3 of the Fe2–Fe2 pairs at 2.94 Å", "energy_meV_per_magnetic_atom": 190}, {"order": "spins opposed in all of the Fe1–Fe2 pairs at 2.55 Å and none of the Fe2–Fe2 pairs at 2.94 Å", "energy_meV_per_magnetic_atom": 491}]}, "ground_state": {"method": "r²SCAN", "program": "dft", "energy_above_hull_meV_per_atom": 7}, "notes_on_the_results": {"notes": ["By their coarse meshes of k-points, the list's energies can be several meV off.", "The polarisation is averaged over about 0.1 eV, and is negative since it favours the minority spin.", "The crystal lies 7 meV per atom above another structure of this formula, one built by analogy with a form of Fe₃Co, in space group P4/mmm.", "This is the lowest state found from ten collinear starts. The list's distances and energies, per Fe, are from rougher runs with fewer k-points, on the structure relaxed from parallel spins. With the two compared states relaxed and with the full k-points, the best other state lies 178 meV per Fe higher. The list leaves out further states, from +267 up."]}}